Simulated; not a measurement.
{"conductor": "Au (fcc)", "space_group": "Fm-3m (225)", "shape": "a free-standing wire along [110]", "atoms_in_the_bare_cut's_repeat": "Au3", "nominal_diameter_nm_at_r²SCAN's_lattice": 0.48, "series": ["The wires of Au (fcc) along [110]"], "about": "The ballistic conductance counts the channels that are open along the current, with the atoms at rest. It's the most that this perfect periodic structure could pass, with ideal contacts, and isn't a resistivity: a real line conducts far less once it's longer than a mean free path, and roughness can scatter its surface's states most.", "method": "Plane-wave PAW DFT in VASP, in r²SCAN, PBEsol, RPBE and PBEsol+SOC, at 450 eV, with the datasets Au, about 11 Å of vacuum and no dipole correction. The structure is r²SCAN's, and in PBEsol and RPBE it's scaled evenly to that method's own bulk volume, without being relaxed again. PBEsol+SOC adds spin–orbit coupling to PBEsol's converged potential, without further self-consistency. The self-consistent run, which gives the work function, has a Gaussian smearing of 0.06 eV, and k-points that span 60 Å or more. In its fixed potential we took the bands and their slopes at 103 k-points in r²SCAN, on a mesh that is 10 times as fine near the Fermi level. Our own script then continued each level linearly across its cell of that mesh, found the chemical potential at 300 K, and averaged the number of open channels over the electrons' energies. The bulk's values are calculated likewise, along the same direction. The nominal diameter and cross-section are those of a cylinder that holds the conductor's atoms at the bulk's mean volume for an atom. The excess energy is at 0 K, over as much of the bulk crystal as its atoms make. 1 fΩ m² is 10⁻¹⁵ Ω m², and one quantum is 77.5 µS.", "structure_found_by": "Of the round cuts of about this diameter through the crystal, we took the one that breaks the fewest bonds for its girth, by a count of bonds and not by DFT. It keeps r²SCAN's bulk lattice along its axis, in the shortest repeat. PBEsol relaxed all its atoms, both as cut and from a shaken start with no symmetry. The shaken one ended no lower, to within 4 meV, so r²SCAN then relaxed the other. Longer repeats and other packings weren't searched, so it needn't be the lowest form, and a real wire might reconstruct or break up. r²SCAN's relaxation has 0.1 eV of smearing, and k-points that span 40 Å or more. With those it also tried a start with parallel moments and one with mixed signs. No moment of 0.1 μB stayed that lowers the cell by 3 meV, so the final runs start with no spin. r²SCAN was also searched again with its final run's settings, from parallel and mixed moments, and the lowest settled state is taken if it's over 3 meV lower, in that method alone and with no further relaxation.", "tests": "Our sums gave free electrons' exact conductance within 1% in one, two and three dimensions, but they can miscount at a node or a small gap, usually upwards, unless the mesh there is very fine. Several metals' bulk conductances are within about 1% of those that a second code, our DFT code, gave by another method, and CoSi's and CuAl2's within 3%. A finer mesh moved most tested bulks' by at most about 1%. In six wires, of Cu, Ru, Mo, NiAl, CoSi and NbAs, a cutoff of 600 eV, 5 Å more vacuum or denser k-points in the self-consistent run moved r²SCAN's conductance by at most 1.3%, its excess energy by 0.2% and its work function by 0.09 eV (2%). Two other settings matter more. ", "lab_check": "The conductance hasn't been checked against measurements. The work functions missed our check, on 24 clean faces of ten elements, in films of 1.5 nm or more, against Derry, Kern and Worth's recommended values (as arXiv:1902.07811 quotes them). On average r²SCAN's were 0.28 eV (5.9%) off, PBEsol's 0.20 eV (4.2%) and RPBE's 0.41 eV (8.7%), mostly too low, where our mark was 5%. Their changes between faces were 38 to 43% off, against a mark of 35%, though about 89% had the right sign.", "results": {"r²SCAN": {"ballistic_conductance_along": {"[110]": {"in_quanta_of_2e2_over_h": 3.0, "per_area_of_the_cross_section_per_fOhm_m2": 1.29, "the_bulk's_per_fOhm_m2": 0.902, "over_the_bulk's": 1.43, "quanta_with_the_chemical_potential_shifted_by_eV": {"-0.2": 2.94, "-0.1": 2.99, "+0.1": 3.0, "+0.2": 3.02}, "conductivity_over_the_bulk's_if_all_states_had_one_lifetime": 1.16}}, "density_of_states_at_the_chemical_potential_per_eV_and_atom_of_the_conductor": 0.54, "the_bulk's_density_of_states": 0.27, "work_function_eV": 5.43, "excess_energy_eV_per_atom": 1.174, "excess_energy_per_nominal_surface_J_m2": 1.28}, "PBEsol": {"lengths_scaled_by": 0.9891, "ballistic_conductance_along": {"[110]": {"in_quanta_of_2e2_over_h": 3.0, "per_area_of_the_cross_section_per_fOhm_m2": 1.32, "the_bulk's_per_fOhm_m2": 0.918, "over_the_bulk's": 1.43, "quanta_with_the_chemical_potential_shifted_by_eV": {"-0.2": 2.96, "-0.1": 3.0, "+0.1": 3.0, "+0.2": 3.01}, "conductivity_over_the_bulk's_if_all_states_had_one_lifetime": 1.2}}, "density_of_states_at_the_chemical_potential_per_eV_and_atom_of_the_conductor": 0.547, "the_bulk's_density_of_states": 0.284, "work_function_eV": 5.51, "excess_energy_eV_per_atom": 1.266, "excess_energy_per_nominal_surface_J_m2": 1.41}, "RPBE": {"lengths_scaled_by": 1.0173, "ballistic_conductance_along": {"[110]": {"in_quanta_of_2e2_over_h": 3.0, "per_area_of_the_cross_section_per_fOhm_m2": 1.24, "the_bulk's_per_fOhm_m2": 0.873, "over_the_bulk's": 1.42, "quanta_with_the_chemical_potential_shifted_by_eV": {"-0.2": 2.89, "-0.1": 2.99, "+0.1": 3.0, "+0.2": 3.03}, "conductivity_over_the_bulk's_if_all_states_had_one_lifetime": 1.16}}, "density_of_states_at_the_chemical_potential_per_eV_and_atom_of_the_conductor": 0.603, "the_bulk's_density_of_states": 0.295, "work_function_eV": 5.26, "excess_energy_eV_per_atom": 0.763, "excess_energy_per_nominal_surface_J_m2": 0.81}, "PBEsol+SOC": {"lengths_scaled_by": 0.9891, "ballistic_conductance_along": {"[110]": {"in_quanta_of_2e2_over_h": 3.0, "per_area_of_the_cross_section_per_fOhm_m2": 1.32, "the_bulk's_per_fOhm_m2": 0.917, "over_the_bulk's": 1.43, "quanta_with_the_chemical_potential_shifted_by_eV": {"-0.2": 2.93, "-0.1": 3.0, "+0.1": 3.0, "+0.2": 3.02}, "conductivity_over_the_bulk's_if_all_states_had_one_lifetime": 1.2}}, "density_of_states_at_the_chemical_potential_per_eV_and_atom_of_the_conductor": 0.584, "the_bulk's_density_of_states": 0.3}}, "agreement_on_the_conductance_per_area": {"[110]": {"range_across_methods_as_percent_of_their_mean": 6, "it_is": "above the bulk's in every method"}}, "inside_the_wire": {"about": "In r²SCAN. The shares of the conductance along [110] weigh each state by its projections on the atoms' spheres, which favour d orbitals.", "a_bond_joins_atoms_of_the_ideal_cut_within_A": 3.5, "percent_of_the_bulk's_bonds_lost": 56, "mean_change_in_a_bond's_length_percent": -2.8, "widest_distance_across_between_nuclei_A": 2.9, "percent_of_atoms_that_lost_a_bond": 100, "percent_of_the_conductance_on_those": 100}, "structure_in_r²SCAN": {"repeat_A": [[2.9184, 0.0, 0.0]], "currents'_directions": {"[110]": [1.0, 0.0, 0.0]}, "atoms_A": [["Au", 0.0, 2.549, 5.441], ["Au", 1.459, 4.887, 5.319], ["Au", 1.459, 3.214, 7.686]]}, "run_times": ["r²SCAN relaxation of a bulk crystal, in VASP, 2 runs (1 atoms): 11 to 29 s each on 16 vCPUs (AMD EPYC, Intel Xeon).", "r²SCAN bands of a bulk crystal, in VASP (1 atoms): 140 s on 16 vCPUs (AMD EPYC).", "PBEsol relaxation of a bulk crystal, in VASP, 2 runs (1 atoms): 5 to 12 s each on 16 vCPUs (AMD EPYC).", "PBEsol bands of a bulk crystal, in VASP (1 atoms): 50 s on 16 vCPUs (AMD EPYC).", "RPBE relaxation of a bulk crystal, in VASP, 2 runs (1 atoms): 8 to 11 s each on 16 vCPUs (AMD EPYC).", "RPBE bands of a bulk crystal, in VASP (1 atoms): 76 s on 16 vCPUs (Intel Xeon).", "PBEsol bands with spin–orbit coupling of a bulk crystal, in VASP (1 atoms): 169 s on 16 vCPUs (Intel Xeon).", "PBEsol relaxation of a wire, in VASP, 2 runs (3 atoms): 27 to 37 s each on 16 vCPUs (AMD EPYC, Intel Xeon).", "r²SCAN relaxation of a wire, in VASP (3 atoms): 79 s on 16 vCPUs (AMD EPYC).", "r²SCAN single point of a wire, in VASP, 4 runs (3 atoms): 46 to 84 s each on 16 vCPUs (AMD EPYC).", "r²SCAN bands of a wire, in VASP (3 atoms): 196 s on 16 vCPUs (AMD EPYC).", "r²SCAN single point of a bulk crystal, in VASP (1 atoms): 57 s on 16 vCPUs (Intel Xeon).", "PBEsol bands of a wire, in VASP (3 atoms): 89 s on 16 vCPUs (AMD EPYC).", "PBEsol single point of a bulk crystal, in VASP (1 atoms): 27 s on 16 vCPUs (Intel Xeon).", "RPBE bands of a wire, in VASP (3 atoms): 110 s on 16 vCPUs (AMD EPYC).", "RPBE single point of a bulk crystal, in VASP (1 atoms): 29 s on 16 vCPUs (Intel Xeon).", "PBEsol bands with spin–orbit coupling of a wire, in VASP (3 atoms): 340 s on 16 vCPUs (Intel Xeon)."]}